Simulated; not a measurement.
{"formula": "Pb2Mn3(HPO4)2(PO4)2", "space_group": "P2_1/c", "property": "magnetic ground state among collinear orders", "method": {"name": "r²SCAN+U (U = 1.7 eV on Mn)", "program": "dft", "known_error": "On oxides and halides with a U in our tests, it told rightly whether a magnet has a net moment or is an antiferromagnet in 158 of 184, missed measured ordered moments by 0.3 μB on average, and gave an order to 10 of 11 that really have none. Its competing phases and elements may have used any of our builds. Put on one zero, their energies agreed within 0.13 meV per atom in nine of ten, but about one magnetic run in fifty ended in another state."}, "notes": ["The moments are spins alone, and a site's is that within a sphere whose radius is about 0.4 of its atom's shortest bond.", "A label such as Mn1 counts that element's sites, in the structure's order.", "The values with spin–orbit coupling rest on a further run, with no atom moved and the spins started along c. All the others leave it out.", "In our tests on oxides of divalent Mn or Ni, the gap in r²SCAN with a U was mostly too narrow, by up to 1.8 eV.", "With spin–orbit coupling a gap in r²SCAN+U is usually too narrow, so it needn't be nearer the real one than the gap without."], "caution": "Some of these results are doubtful; see the notes after them.", "structure": {"cell": {"a": 7.949, "b": 8.927, "c": 9.6, "beta": 100.9}, "sites": [["Pb", "4e", 0.4085, 0.0253, 0.2532], ["Mn", "2a", 0, 0, 0], ["Mn", "4e", 0.1063, 0.6377, 0.0923], ["H", "4e", 0.3976, 0.1722, 0.9285], ["P", "4e", 0.1414, 0.2051, 0.7314], ["P", "4e", 0.3418, 0.7047, 0.4338], ["O", "4e", 0.0489, 0.181, 0.8566], ["O", "4e", 0.0748, 0.0975, 0.6081], ["O", "4e", 0.1144, 0.1299, 0.1825], ["O", "4e", 0.2499, 0.6073, 0.5283], ["O", "4e", 0.2932, 0.6701, 0.2764], ["O", "4e", 0.317, 0.6307, 0.9706], ["O", "4e", 0.3377, 0.186, 0.7821], ["O", "4e", 0.4604, 0.1654, 0.0347]], "relaxed_in": "r²SCAN+U (U = 1.7 eV on Mn)", "starting_structure": "a measured one from the Crystallography Open Database"}, "values": {"magnetic_order": "antiferromagnetic", "kind_of_order_is_decided_in_this_method": true, "net_moment_μB_per_formula_unit": 0.0, "site_moments_μB": {"Mn1": [4.28, -4.28], "Mn2": [4.22, -4.22], "O2": [0.04, -0.04]}, "with_spin_orbit": {"sizes_of_spin_moments_μB": {"Mn": 4.24}}, "without_it_on_the_same_k_points": {"sizes_of_spin_moments_μB": {"Mn": 4.24}}, "list_of_orders": [{"order": "spins opposed in none of the Mn2–Mn2 pairs at 3.30 Å, all of the Mn1–Mn2 pairs at 3.42 Å and all of the Mn2–Mn2 pairs at 7.25 Å", "energy_meV_per_magnetic_atom": -2.9}, {"order": "the ground state's order (spins opposed in none of the Mn2–Mn2 pairs at 3.30 Å, all of the Mn1–Mn2 pairs at 3.42 Å and none of the Mn2–Mn2 pairs at 7.25 Å)", "energy_meV_per_magnetic_atom": -2.9}, {"order": "spins opposed in all of the Mn2–Mn2 pairs at 3.30 Å, all of the Mn1–Mn2 pairs at 3.42 Å and all of the Mn2–Mn2 pairs at 7.25 Å", "energy_meV_per_magnetic_atom": -2.0}, {"order": "parallel spins", "energy_meV_per_magnetic_atom": 0}]}, "ground_state": {"method": "r²SCAN+U", "program": "dft", "energy_above_hull_meV_per_atom": 0}, "notes_on_the_results": {"notes": ["By their coarse meshes of k-points, the list's energies can be several meV off.", "Spins are parallel out to 3.30 Å, and opposed in all of the Mn1–Mn2 pairs at 3.42 Å and in none at 4.34 Å. The spins form (010) layers 1.2 to 2.0 Å apart, three up and three down.", "This is the lowest state found from 21 collinear starts. The list's distances and energies, per Mn, are from rougher runs with fewer k-points, on the structure relaxed from parallel spins. With the full k-points, and relaxed only where that promised a gain, this state lies 2.9 meV per Mn below parallel spins. Relaxing this order promised next to no gain, so its structure is the one to which the parallel start relaxed. In rougher runs, whose k-points may differ, another magnetic order lies only 2.8 meV per Mn above the one that is given, and has a gap in r²SCAN+U that is about 0.4 eV narrower. The list leaves out further states, from −2.0 up.", "The ground state's band edges weren't searched for again with spin–orbit coupling, so its gap with that may be too wide."]}}